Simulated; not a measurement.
{"subject": "Segregation of H as an interstitial to the Σ5 (310)[001] symmetric tilt boundary of RuAl (CsCl type)", "series": ["Guests as interstitials at the Σ5 (310)[001] symmetric tilt boundary of RuAl (CsCl type), in which the guest changes", "H as an interstitial at the grain boundaries of RuAl (CsCl type), in which the boundary changes"], "method": "Plane-wave PAW r²SCAN, at a cutoff of 510 eV, with no spin–orbit coupling, zero-point energy or entropy. The periodic cell has 156 sites and one guest for every 0.84 nm² of the boundary, 8.9 Å from its images. Its size is fixed, and its second boundary, whose atoms are held, is 12.5 Å away. The learned potential PET-MAD proposed forms at the boundary from 66 starts. r²SCAN relaxed 8 of those forms, mostly the likeliest to be lowest. The perfect crystal, in a cell of 128 sites, was searched likewise. Throughout, the perfect crystal included, the guest is an added atom. It may prefer another sort of site, which isn't compared here. A guest beside a vacancy wasn't tried, and a large one may lie lower there. Relaxations ran to 0.015 eV/Å, looser than the program's default, on 4 k-points with a Gaussian smearing of 0.25 eV. Each energy is a single point on 26 k-points, at a smearing of 0.15 eV, with a search for lower electronic states, extrapolated to no smearing. In those the program solves a few k-points and interpolates to the rest, which isn't its default, and the search's trials take a coarser mesh. The other cells' meshes are about as dense. The other methods are such single points on r²SCAN's lowest structures, scaled to their own volume of RuAl: PBEsol (480 eV, lengths × 0.9975) and RPBE (480 eV, lengths × 1.0131). Neighbours are an element's atoms up to 1.25 times as far as its nearest. A segregation energy is a form's energy less that of the guest's lowest form in the perfect crystal, so a negative one means that the boundary binds it. Whether the guest would dissolve or precipitate isn't tested.", "known_errors": "In our tests on 6 cases in conducting compounds, twice the area moved the lowest segregation energy by 0.03 eV on average (3% of the mean size, and at most 0.05 eV), and the change in the work of separation by 0.02 eV on average (2% of the mean size, and at most 0.03 eV). Harder searches on other potentials found a form over 0.05 eV lower, in the bulk or at the boundary, in 1 of 20 random cases, and on the faces in 1 of 20. The wider cells were of NiAl, RuAl and TiN, the searches were in those, ZrN and TaN, and neither had a silicide or an antisite. An added guest in a conducting compound has many forms. ", "lab_check": "Too few measurements could be compared to pass or fail our segregation energies in conducting compounds. Against the only one, a loosely measured free energy in NiAl, r²SCAN bound the guest too strongly, by 438% of the measured size.", "clean_boundary": {"method": "r²SCAN", "crystal": "CsCl type", "sigma": 5, "disorientation_deg": 36.87, "energy_J_m2": 1.424, "excess_volume_A": 0.25, "work_of_separation_J_m2": 3.66, "roomiest_hole_radius_A": 2.05, "roomiest_hole_radius_in_the_bulk_A": 1.67, "repeat_in_coincidence_cells": 1, "found_by": "A search of 759 trials on interatomic potentials, ranked by the learned PET-MAD, varied the grains' slide, the boundary's number of atoms and its repeat, at the crystal's composition. r²SCAN relaxed the lowest candidates, and this is the lowest of those that ended soundly, or the simplest that ties with it."}, "in_the_perfect_crystal": [{"form": "interstitial", "r²SCAN": {"nearest_site_of_the_clean_cell_A": 1.62, "guest_to_neighbours_A": {"Ru": [1.67, 1.67], "Al": [1.84, 1.84]}, "guest_Voronoi_volume_A3": 7.5, "largest_move_of_the_host_A": 0.12, "guest_Bader_charge_e": -0.55}}], "at_the_boundary": [{"form": "interstitial, 0.2 Å from the plane", "such_places_per_nm2": 3.55, "r²SCAN": {"nearest_site_of_the_clean_cell_A": 1.64, "guest_to_neighbours_A": {"Ru": [1.85, 1.86, 1.86, 1.86]}, "guest_Voronoi_volume_A3": 9.6, "largest_move_of_the_host_A": 0.22, "guest_Bader_charge_e": -0.26, "segregation_energy_eV": -0.46}}, {"form": "interstitial, 0.9 Å from the plane", "such_places_per_nm2": 3.55, "r²SCAN": {"nearest_site_of_the_clean_cell_A": 1.81, "guest_to_neighbours_A": {"Ru": [1.83, 1.84, 1.9], "Al": [2.24, 2.24]}, "guest_Voronoi_volume_A3": 9.2, "largest_move_of_the_host_A": 0.06, "guest_Bader_charge_e": -0.29, "segregation_energy_eV": -0.36}}, {"form": "interstitial, 1.4 Å from the plane", "such_places_per_nm2": 3.55, "r²SCAN": {"nearest_site_of_the_clean_cell_A": 1.86, "guest_to_neighbours_A": {"Ru": [1.87, 1.87, 1.89], "Al": [2.22, 2.22, 2.54, 2.54]}, "guest_Voronoi_volume_A3": 8.9, "largest_move_of_the_host_A": 0.08, "guest_Bader_charge_e": -0.29, "segregation_energy_eV": -0.35}}, {"form": "interstitial, 0.3 Å from the plane", "such_places_per_nm2": 3.55, "r²SCAN": {"nearest_site_of_the_clean_cell_A": 1.75, "guest_to_neighbours_A": {"Ru": [1.85, 1.85, 1.95, 2.05], "Al": [2.51, 2.51, 2.66, 2.66]}, "guest_Voronoi_volume_A3": 9.2, "largest_move_of_the_host_A": 0.13, "guest_Bader_charge_e": -0.26, "segregation_energy_eV": -0.35}}, {"form": "interstitial, 0.6 Å from the plane", "such_places_per_nm2": 3.55, "r²SCAN": {"nearest_site_of_the_clean_cell_A": 1.74, "guest_to_neighbours_A": {"Ru": [1.75, 1.85], "Al": [2.08, 2.08, 2.24, 2.24]}, "guest_Voronoi_volume_A3": 9.0, "largest_move_of_the_host_A": 0.13, "guest_Bader_charge_e": -0.47, "segregation_energy_eV": -0.15}}, {"form": "interstitial, 0.7 Å from the plane", "such_places_per_nm2": 3.55, "r²SCAN": {"nearest_site_of_the_clean_cell_A": 1.69, "guest_to_neighbours_A": {"Ru": [1.78, 1.79, 1.84], "Al": [2.01, 2.37]}, "guest_Voronoi_volume_A3": 8.2, "largest_move_of_the_host_A": 0.14, "guest_Bader_charge_e": -0.35, "segregation_energy_eV": -0.14}}], "lowest_form": {"segregation_energy_eV": {"r²SCAN": -0.46, "PBEsol": -0.49, "RPBE": -0.45}, "agreement": "The methods agree on the sign. In r²SCAN, PBEsol and RPBE the boundary binds the guest. They span 0.04 eV, or 8% of the largest."}, "cohesion": {"method": "The cell is parted at the weakest cut that was found for the clean boundary (others may be as weak) by 13 Å of vacuum, with a dipole correction, and relaxed. The change in the work of separation is the guest's energy on the faces less that in its lowest form at the boundary (Rice and Wang's measure), so a positive one strengthens it and a negative one embrittles it. This is ideal brittle parting, with no plasticity, and it matters only as far as the guest gathers there. r²SCAN relaxed 7 of the potential's forms on the faces.", "lab_check": "Too few measurements could be compared to pass or fail our changes to cohesion in conducting compounds. r²SCAN had the right sign for 0 of 2 guests that mechanical tests find to strengthen NiAl's boundaries, or for 2 of 2 with the guest left where the cut finds it. No other compound was checked.", "doubts": ["Some of these results are doubtful; see the notes after them."], "with_the_guest_in_its_lowest_form_on_or_just_under_either_face": {"form": "added, in the outermost plane of a face that ends in Al", "r²SCAN": {"guest_to_neighbours_A": {"Ru": [1.82, 1.83], "Al": [1.96]}, "largest_move_of_the_host_A": 0.06, "guest_Bader_charge_e": -0.43, "change_in_work_function_eV": 0.07, "segregation_energy_eV": -1.12}, "change_in_work_of_separation_eV_per_guest": {"r²SCAN": -0.66, "PBEsol": -0.65, "RPBE": -0.61}, "at_this_coverage": {"r²SCAN": {"J_m2": -0.13, "percent_of_the_clean_work": -3.4}}, "agreement": "The methods agree on the sign. In r²SCAN, PBEsol and RPBE it lowers the work of separation of the boundary. They span 0.05 eV, or 8% of the largest."}, "with_the_guest_left_where_that_cut_finds_it": {"form": "added, 0.7 Å beyond the outermost plane of a face that ends in Ru", "r²SCAN": {"guest_to_neighbours_A": {"Ru": [1.9, 1.93, 1.94]}, "largest_move_of_the_host_A": 0.05, "guest_Bader_charge_e": -0.33, "change_in_work_function_eV": 0.1, "segregation_energy_eV": -1.1}, "change_in_work_of_separation_eV_per_guest": {"r²SCAN": -0.64, "PBEsol": -0.59, "RPBE": -0.58}, "at_this_coverage": {"r²SCAN": {"J_m2": -0.12, "percent_of_the_clean_work": -3.3}}, "agreement": "The methods agree on the sign. In r²SCAN, PBEsol and RPBE it lowers the work of this parting, which isn't the easiest. They span 0.06 eV, or 9% of the largest."}, "notes_on_the_results": {"doubts": ["In r²SCAN, PBEsol and RPBE, on the faces, the cell without the guest is magnetic, and the guest can change its moments."]}}, "structure": {"about": "The lowest form at the boundary, relaxed in r²SCAN, in Å, from the guest outwards. The boundary is normal to z.", "cell": [[8.949, 0.0, 0.0], [0.0, 9.433, 0.0], [0.0, 0.0, 25.033]], "atoms": "H 0.00 0.00 0.00; Ru 0.00 1.09 1.49; Ru 0.00 -1.81 0.40; Ru -1.68 0.55 -0.57; Ru 1.69 0.55 -0.57; Al -1.50 -1.58 -1.69; Al 1.50 -1.58 -1.69; Al -1.48 -0.75 2.45; Al 1.49 -0.75 2.45; Al -1.49 2.91 0.67; Al 1.50 2.91 0.67; Ru 0.00 -0.40 -3.38; Ru -3.00 -1.67 0.44; Ru 3.01 -1.67 0.44; Al -1.48 1.58 -2.73; Al 1.49 1.58 -2.73; Ru 0.00 3.23 -1.37; Ru -2.99 1.08 1.56; Ru 3.00 1.08 1.56; Al -1.50 -3.41 1.79; Al 1.50 -3.41 1.79; Ru 0.00 -3.33 -2.52; Ru 0.00 0.29 4.31; Ru 0.00 -2.53 3.51; Al -1.48 2.20 3.44; Al 1.48 2.20 3.44; Al -1.48 -4.16 -0.73; Al 1.48 -4.16 -0.73; Ru -2.98 -0.39 -3.34; Ru 2.98 -0.39 -3.34; Ru -4.47 0.50 -0.46; Ru -2.98 3.23 -1.36; Ru 2.98 3.23 -1.36; Ru 0.00 4.05 2.37; Al -4.47 -1.59 -1.69; Ru 0.00 2.45 -4.49; Ru -2.98 -3.34 -2.52; Ru 2.99 -3.34 -2.52; Al -4.47 -0.75 2.47; Al -1.49 -2.27 -4.40; Al 1.50 -2.27 -4.40; Ru -2.98 0.29 4.31; Ru -2.98 -2.52 3.52; Ru 2.99 0.29 4.31; Ru 2.99 -2.52 3.52; Al -4.47 2.92 0.68; Al -4.47 1.56 -2.68; Al -1.49 0.50 -5.32; Al 1.50 0.50 -5.32; Ru -2.98 4.05 2.36; Ru 2.99 4.05 2.36; Al -1.49 4.23 -3.41; Al 1.49 4.23 -3.41; Al -1.49 -1.54 5.37; Al 1.49 -1.54 5.37; Al -4.47 -3.41 1.79; Ru -2.99 2.44 -4.47; Ru 2.99 2.44 -4.47; Al -4.47 2.21 3.46; Al -4.47 -4.16 -0.73; Ru 0.00 3.14 5.31; Al -1.49 -4.46 4.36; Al 1.49 -4.46 4.36; Ru 0.00 -1.35 -6.27; Al -1.49 1.22 6.19; Al 1.49 1.22 6.19; Al -4.47 -2.27 -4.40; Ru 0.00 -4.20 -5.30; Ru -2.98 3.14 5.31; Ru 2.98 3.14 5.31; Al -4.47 0.50 -5.31; Al -4.47 4.23 -3.41; Ru -2.98 -1.35 -6.27; Ru 2.99 -1.35 -6.27; Ru 0.00 -3.46 6.25; Al -4.47 -1.54 5.38; Ru 0.00 -0.61 7.23; Al -1.49 3.41 -6.34; Al 1.50 3.41 -6.34; Ru 0.00 1.48 -7.22; Ru -2.98 -4.19 -5.30; Ru 2.99 -4.19 -5.30; Al -4.47 -4.46 4.36; Al -4.47 1.22 6.19; Ru -2.98 -3.46 6.25; Ru 2.98 -3.46 6.25; Ru -2.98 -0.60 7.23; Ru 2.98 -0.60 7.23; Ru -2.98 1.48 -7.22; Ru 2.99 1.48 -7.22; Al -1.49 -3.27 -7.16; Al 1.49 -3.27 -7.16; Al -1.49 -0.36 -8.17; Al 1.49 -0.36 -8.17; Ru 0.00 2.20 8.06; Al -1.49 4.13 7.21; Al 1.49 4.13 7.21; Al -4.47 3.41 -6.34; Al -1.49 -2.53 8.12; Al 1.49 -2.53 8.12; Ru -2.98 2.20 8.06; Ru 2.98 2.20 8.06; Al -4.47 -3.27 -7.16; Al -1.49 0.42 9.12; Al 1.49 0.42 9.12; Ru 0.00 4.32 -8.22; Ru 0.00 -2.29 -9.02; Al -4.47 -0.36 -8.17; Al -4.47 4.13 7.21; Al -1.49 2.41 -9.08; Al 1.49 2.41 -9.08; Al -4.47 -2.53 8.12; Ru -2.98 4.32 -8.22; Ru 2.99 4.32 -8.22; Ru -2.98 -2.29 -9.02; Ru 2.99 -2.29 -9.02; Ru 0.00 -1.45 10.00; Al -4.47 0.42 9.12; Ru 0.00 -4.39 9.17; Ru 0.00 0.56 -10.16; Al -4.47 2.41 -9.08; Al -1.49 3.08 9.83; Al 1.49 3.08 9.83; Ru -2.98 -1.45 10.00; Ru 2.98 -1.45 10.00; Ru -2.98 -4.39 9.17; Ru 2.99 -4.39 9.17; Ru -2.98 0.56 -10.16; Ru 2.98 0.56 -10.16; Al -1.49 -1.42 -10.74; Al 1.49 -1.42 -10.74; Al -1.49 -4.08 -10.07; Al 1.49 -4.08 -10.07; Al -4.47 3.08 9.83; Ru 0.00 1.42 11.17; Al -1.49 -3.20 10.83; Al 1.49 -3.20 10.83; Ru 0.00 3.52 -11.01; Ru -2.98 1.42 11.17; Ru 2.99 1.42 11.17; Al -4.47 -1.42 -10.74; Al -4.47 -4.08 -10.07; Al -1.49 -0.62 11.77; Al 1.49 -0.62 11.77; Ru -2.98 3.52 -11.01; Ru 2.99 3.52 -11.01; Al -1.49 1.70 -11.84; Al 1.49 1.70 -11.84; Al -4.47 -3.20 10.83; Ru 0.00 -3.15 -12.09; Al -4.47 -0.62 11.77; Al -4.47 1.70 -11.84; Ru -1.49 4.14 12.03; Ru 1.49 4.14 12.03; Ru -2.98 -3.15 -12.09; Ru 2.99 -3.15 -12.09; Ru -4.47 4.14 12.03"}, "run_times": ["relaxations with the learned potential PET-MAD, which propose the guest's sites, 3 runs (128 to 156 atoms): 80 to 236 s each on 16 vCPUs (AMD EPYC).", "r²SCAN relaxation, 13 runs (128 to 157 atoms): 104 to 422 s each on 8 vCPUs (AMD EPYC).", "r²SCAN single point, with a search for lower electronic states, in the DFT code, 11 runs (128 to 157 atoms): 37 to 274 s each on one H200.", "r²SCAN single point, with a search for lower electronic states, in the DFT code, 5 runs (129 to 157 atoms): 34 to 396 s each on one H100.", "PBEsol stresses of the perfect crystal, for its lattice, in the DFT code (2 atoms): 5 s on 16 vCPUs (AMD EPYC).", "PBEsol single point, with a search for lower electronic states, in the DFT code, 6 runs (128 to 157 atoms): 20 to 134 s each on one H200.", "RPBE stresses of the perfect crystal, for its lattice, in the DFT code (2 atoms): 5 s on 16 vCPUs (AMD EPYC).", "RPBE single point, with a search for lower electronic states, in the DFT code, 3 runs (128 to 157 atoms): 24 to 26 s each on one H100.", "PBEsol single point, with a search for lower electronic states, in the DFT code (156 atoms): 25 s on one H100.", "RPBE single point, with a search for lower electronic states, in the DFT code, 4 runs (156 to 157 atoms): 23 to 90 s each on one H200.", "r²SCAN relaxation, 5 runs (156 to 157 atoms): 23 to 38 s each on one H100.", "r²SCAN relaxation, 7 runs (156 to 157 atoms): 22 to 48 s each on one H200."]}